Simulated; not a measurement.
{"formula": "Tl2CeP2S7", "space_group": "P2_1/c", "property": "a calculation that gave no result", "of": "relaxed structure and ground state", "method": {"name": "AM05", "program": "VASP 6.6.1", "in_general": "The crystal is relaxed with density functional theory in VASP, a plane-wave PAW code, using AM05, a GGA functional, with spin. DFT starts from a learned potential's guess (PET-MAD or PET-OMat) where that lies near the starting structure, and from the starting structure too where the guess goes far. A few collinear magnetic orders are tried wherever a moment survives, and the relaxation keeps the starting symmetry unless such an order lowers it. All this is at 0 K, for perfectly ordered crystals, without zero-point energy, spin–orbit coupling, a Hubbard U or long-range dispersion forces. VASP gives the energies, forces and stresses, and our own optimiser moves the atoms and the cell, with the stress corrected for the finite cutoff."}, "notes": ["Its times may leave out other runs that it had begun."], "structure": {"relaxed_in": null, "starting_structure": "a measured one from the Crystallography Open Database", "before_relaxation": {"space_group": "P2_1/c", "cell": {"a": 9.27, "b": 6.675, "c": 20.486, "beta": 108.41}, "sites": [["Tl", "4e", 0.1752, 0.008, 0.313], ["Tl", "4e", 0.2458, 0.5123, 0.4899], ["Ce", "4e", 0.3383, 0.0226, 0.6518], ["P", "4e", 0.0329, 0.0063, 0.4533], ["P", "4e", 0.4324, 0.5118, 0.3349], ["S", "4e", 0.0519, 0.2447, 0.6005], ["S", "4e", 0.0733, 0.7485, 0.0998], ["S", "4e", 0.2194, 0.0004, 0.7659], ["S", "4e", 0.2609, 0.0204, 0.4885], ["S", "4e", 0.4106, 0.0529, 0.2159], ["S", "4e", 0.4497, 0.7477, 0.3991], ["S", "4e", 0.4736, 0.238, 0.8943]]}}, "notes_on_the_results": {"notes": ["It was stopped before it finished."]}, "run_times": {"this_calculation": ["The learned potential PET-MAD, first guess at the structure, which DFT may not use (48 atoms): 18 s on 4 vCPUs (AMD EPYC).", "VASP, AM05 single point (48 atoms, 6 k-points, spin-polarised, light settings): 12 min on 32 vCPUs (AMD EPYC).", "The learned potential PET-OMat, finite-difference Hessian to precondition DFT's relaxation (48 atoms): 18 s on 4 vCPUs (AMD EPYC).", "VASP, AM05 relaxation, unfinished (48 atoms, 18 k-points, spin-polarised): 10 h on 32 vCPUs (AMD EPYC).", "Together these used 326 vCPU-hours."]}}